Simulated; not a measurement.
{"formula": "Y3Al5O12", "space_group": "Ia-3d", "property": "the optical frequencies, with the atoms that move in each", "method": {"name": "lattice dynamics at Γ, starting from the crystal as relaxed in revPBE", "program": "our DFT code", "run_in": "revPBE", "as_run": ["Our DFT code calculated the vibrations at Γ by perturbation theory in revPBE, for the relaxed crystal."], "in_general": "The harmonic frequencies at the zone centre of the primitive cell are calculated in the ground state's own method and magnetic order, for a metal or an insulator. They leave out the longitudinal shift, anharmonicity and the rest of the zone, so they can't show that a crystal is stable. Against 15 or more crystals' measurements, r²SCAN's and HSE06's highest frequency was typically 2 or 3% off, more if soft. Our DFT code gives the force constants, or VASP the forces on displaced atoms, from which our own scripts take them. The scripts impose the crystal's symmetry and the acoustic sum rule, and find the modes."}, "notes": ["Our DFT code calculated the vibrations at Γ by perturbation theory in revPBE, for the relaxed crystal."], "structure": {"cell": {"a": 12.184}, "sites": [["Y", "24c", 0.125, 0, 0.25], ["Al", "16a", 0, 0, 0], ["Al", "24d", 0.375, 0, 0.25], ["O", "96h", 0.0301, 0.05, 0.6494]], "relaxed_in": "revPBE", "starting_structure": "a measured one from the Crystallography Open Database"}, "values": {"lowest_optical_vibration_at_Γ_in_cm⁻¹": 107, "highest_vibration_at_Γ_without_the_longitudinal_shift_in_cm⁻¹": 818}, "notes_on_the_results": {"notes": ["Optical vibrations at Γ in cm⁻¹, each with the element that has the largest share of its kinetic energy: 107 (×3, 84% Y), 118 (×3, 92% Y), 121 (×3, 93% Y), 126 (×3, 94% Y), 130 (×3, 93% Y), 141 (×3, 56% Y), 151 (×2, 70% Y), 154 (49% Y), 165 (78% Y), 165 (×3, 42% Y), 172 (×3, 77% Y), 191 (×3, 62% Y), 196 (×3, 39% O), 201 (×2, 65% Y), 201 (×3, 38% O), 205 (×3, 47% Al), 220 (×3, 46% O), 238 (×2, 41% Al), 239 (×3, 53% Y), 241 (59% O), 241 (×3, 60% O), 262 (×3, 61% Al), 263 (×3, 58% O), 266 (×3, 66% O), 268 (×3, 79% O), 275 (×3, 85% O), 284 (×3, 69% O), 287 (×2, 100% O), 298 (55% O), 301 (88% O), 303 (×3, 47% Al), 310 (×3, 60% O), 310 (×2, 77% O), 316 (×2, 52% Al), 326 (×3, 61% O), 336 (100% O), 339 (×2, 88% O), 341 (×3, 86% O), 344 (×3, 63% O), 347 (×3, 54% O), 348 (×3, 75% O), 359 (×3, 93% O), 360 (×3, 80% O), 362 (86% O), 367 (×3, 55% O), 370 (×2, 83% O), 376 (52% O), 379 (×3, 93% O), 388 (×3, 77% O), 402 (66% O), 403 (×3, 54% O), 403 (×2, 67% O), 403 (×3, 61% O), 411 (60% O), 413 (×3, 69% O), 416 (×2, 52% Al), 420 (×3, 91% O), 422 (×3, 74% Al), 437 (×3, 66% Al), 437 (82% Al), 441 (×3, 73% O), 441 (×3, 92% O), 480 (×3, 51% Al), 482 (×3, 90% O), 486 (66% O), 492 (×2, 92% O), 494 (×2, 83% O), 503 (×2, 79% O), 503 (×3, 93% O), 512 (×3, 96% O), 528 (100% O), 532 (×3, 65% O), 536 (×3, 75% O), 542 (×3, 72% O), 563 (×3, 82% O), 577 (×2, 77% O), 606 (75% O), 637 (×3, 65% O), 650 (×3, 65% O), 651 (×3, 64% O), 656 (×3, 72% O), 673 (×2, 100% O), 677 (×3, 59% O), 680 (×3, 65% O), 686 (×3, 91% O), 707 (×3, 69% O), 709 (×2, 58% O), 712 (×2, 54% O), 713 (×2, 84% O), 716 (99% O), 738 (×3, 83% O), 740 (100% O), 743 (×3, 65% O), 746 (×3, 79% O), 798 (68% O), 811 (×3, 67% O), 818 (58% O). In a polar crystal these are the transverse frequencies.", "Each element's frequency in cm⁻¹, if one of its atoms moved in every primitive cell, all in step, with the other atoms held, as a root mean square over sites and directions: Y 199, Al 461 and O 485. The root mean square of all the frequencies at Γ, with the three acoustic ones as zero, is 447 cm⁻¹."]}, "run_times": {"this_calculation": ["Our DFT code, revPBE DFPT Γ-point phonons with their ground state (80 atoms, 3×3×3 k-mesh): 1.9 min on 16 vCPUs (AMD EPYC)."]}}